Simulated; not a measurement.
{"formula": "CaCu2GaS4", "space_group": "I-42m", "property": "relaxed structure and formation energy", "method": {"name": "r²SCAN", "program": "dft", "known_error": "On compounds other than oxides and halides in our tests, it missed measured formation enthalpies by 0.06 eV per atom and volumes by 1.6% on average. Its competing phases and elements may have used any of our builds. Put on one zero, their energies agreed within 0.13 meV per atom in nine of ten, but about one magnetic run in fifty ended in another state."}, "notes": ["A learned potential took the relaxation's first steps, and DFT finished it. No distortion of lower symmetry was looked for, except any that an order of spins or orbitals brings, so the crystal may be unstable against one.", "The hull is built from a list of measured and predicted phases of these elements, in the same method. Most of those were relaxed by a learned potential and then loosely by DFT, which in a few left the potential's cell as it was.", "In our tests the cohesive energies of 22 transition metals missed by 0.4 eV per atom on average, and a compound carries its elements' errors in proportion.", "The states at the Fermi level are averaged over about 0.1 eV.", "The formation energy is relative to fcc Ca, fcc Cu, α-Ga and orthorhombic S₈.", "Our list of phases has no other structure of this formula, so none was compared."], "caution": "Some of these results are doubtful; see the notes after them.", "structure": {"cell": {"a": 6.326, "c": 7.528}, "sites": [["Ca", "2a", 0, 0, 0], ["Cu", "4d", 0, 0.5, 0.25], ["Ga", "2b", 0, 0, 0.5], ["S", "8i", 0.2077, 0.2077, 0.3274]], "relaxed_in": "r²SCAN", "before_relaxation": {"source": "a calculated one from the Alexandria database", "space_group": "I-42m", "cell": {"a": 6.37, "c": 7.566}, "sites": [["Ca", "2a", 0, 0, 0], ["Cu", "4d", 0, 0.5, 0.25], ["Ga", "2b", 0, 0, 0.5], ["S", "8i", 0.2075, 0.2075, 0.3251]]}}, "values": {"formation_energy_eV_per_atom": -0.956, "energy_above_hull_meV_per_atom": 97, "cohesive_energy_eV_per_atom": 4.02, "band_gap_eV": 0.0, "states_at_fermi_level_per_eV_per_atom": 0.31, "unenhanced_sommerfeld_coefficient_mJ_per_K2_per_mol_of_atoms": 0.74, "density_g_per_cm3": 4.03, "volume_Å3_per_atom": 18.83, "magnetic_order": "antiferromagnetic", "kind_of_order_is_decided_in_this_method": false, "net_moment_μB_per_formula_unit": 0.0, "dimensions_of_bonding": 3, "is_polar": false, "nearest_neighbours_Å": {"Ga–S": 2.27, "Cu–S": 2.34, "Ca–S": 2.92}, "neighbours": {"Ca": "8 S (4 at 2.92 and 4 at 3.09 Å) [CaS₈ triangular dodecahedron]", "Cu": "4 S at 2.34 Å [CuS₄, with angles of 94 and 151°]", "Ga": "4 S at 2.27 Å [GaS₄ tetrahedron]", "S": "1 Ga at 2.27 Å, 2 Cu at 2.34 Å and 2 Ca at 2.92 and 3.09 Å"}, "shortest_distances_of_other_pairs_Å": {"Ca–Cu": 3.68, "Cu–Ga": 3.68, "Ca–Ga": 3.76, "Cu–Cu": 3.76}, "lowest_mixture_of_other_formulas": [{"formula": "Cu2GaS3", "space_group": "Cc", "share_of_atoms": 0.75, "formation_energy_eV_per_atom": -0.585, "structure_is_from": "Alexandria"}, {"formula": "CaS", "space_group": "Fm-3m", "share_of_atoms": 0.25, "formation_energy_eV_per_atom": -2.461, "structure_is_from": "the Materials Project"}], "energy_above_that_mixture_meV_per_atom": 97}, "notes_on_the_results": {"notes": ["Through its 8 S, Ca shares edges with 8 Cu and 2 Ga, and corners with 8 Ca and 4 Ga. Through its 4 S, Cu shares edges with 4 Ca, and corners with 4 Cu (Cu–S–Cu 145°) and 4 Ga. Through its 4 S, Ga shares edges with 2 Ca, and corners with 4 Ca and 8 Cu.", "The magnetic order is undecided, since the lowest states are too close to rank with confidence. Only some starts reach its moments, and DFT often gives such a metal moments that the real one lacks, so this one's may not be real."]}, "run_times": {"relaxation_and_ground_state": ["The learned potential PET-MAD, first guess at the structure, which DFT may not use (8 atoms): 12 s on 4 vCPUs (Intel Xeon).", "r²SCAN single point, 9 runs: from 11 s (8 atoms, 75 k-points, spin-polarised) to 37 s (16 atoms, 108 k-points, spin-polarised, light settings) on 4 vCPUs (Intel Xeon), summing to 3.7 min.", "r²SCAN single point, 5 runs (16 atoms, spin-polarised): from 8 s to 21 s (both of those: 108 k-points, light settings) on 16 vCPUs, summing to 72 s.", "r²SCAN relaxation, 2 runs (8 atoms, 7×7×7 k-mesh, spin-polarised, 6 steps): 13 to 30 s each on 16 vCPUs.", "r²SCAN single point with band energies (16 atoms, 288 k-points, bands at 98 k-points, spin-polarised): 80 s on 16 vCPUs (Intel Xeon).", "Together these used 67 vCPU-minutes."]}}